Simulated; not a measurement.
{"formula": "C7H15B10N", "space_group": "P-1", "property": "refractive index and optical absorption", "method": {"name": "r²SCAN+rVV10 by independent particles, moved to HSE06's gap, without excitons, local fields, phonons or spin–orbit coupling", "program": "dft", "known_error": "In our tests on three crystals of molecules or rare-gas atoms the refractive index was 6 to 9% too high, partly because their relaxed cells are denser than the measured ones."}, "notes": ["The onsets rest on HSE06's gap, which is too narrow in such crystals, and leave out excitons, which lower a real edge and so take back much of that error, or reverse it. In our two tests, that gap lay 0.3 and 0.4 eV above the measured edge of absorption.", "Coordinates of k are in the reciprocal axes of the conventional cell.", "The remaining notes are on the crystal's structure and ground state.", "In a crystal of molecules, the gap in r²SCAN+rVV10 was typically 35 to 45% narrower than by G₀W₀ in our tests."], "values": {"refractive_index_at_long_wavelengths": 1.79, "electronic_permittivity": 3.2, "refractive_index_at_589_nm": 1.82, "refractive_index_at_589_nm_by_polarisation": {"at 50° from c": 1.7, "at 47° from c": 1.85, "at 40° from a": 1.9}, "birefringence_at_long_wavelengths": 0.177, "birefringence_at_589_nm": 0.196, "abbe_number": 38, "onset_of_direct_absorption_at_1_per_μm_eV": 5.35, "onset_above_band_gap_eV": 0.06, "onset_of_direct_absorption_at_10_per_μm_eV": 5.77, "direct_absorption_at_589_nm_per_μm": 0, "efficiency_of_an_ideal_solar_cell_0.5_μm_thick_by_direct_absorption_percent": 0.0}, "structure": {"cell": {"a": 7.141, "b": 7.558, "c": 10.924, "alpha": 99.99, "beta": 91.34, "gamma": 90.64}, "sites": [["C", "2i", 0.0242, 0.0656, 0.3108], ["C", "2i", 0.0673, 0.8995, 0.2409], ["C", "2i", 0.12, 0.818, 0.7353], ["C", "2i", 0.1329, 0.1266, 0.4181], ["C", "2i", 0.2144, 0.8035, 0.2797], ["C", "2i", 0.314, 0.8757, 0.3875], ["C", "2i", 0.3422, 0.8282, 0.6967], ["H", "2i", -0.01, 0.847, 0.1558], ["H", "2i", 0.021, 0.1608, 0.0587], ["H", "2i", 0.0935, 0.4423, 0.2757], ["H", "2i", 0.1065, 0.2559, 0.4751], ["H", "2i", 0.1666, 0.627, 0.5261], ["H", "2i", 0.1532, 0.4625, 0.945], ["H", "2i", 0.2533, 0.6761, 0.226], ["H", "2i", 0.2643, 0.3242, 0.6762], ["H", "2i", 0.2852, 0.0796, 0.8703], ["H", "2i", 0.3707, 0.923, 0.6352], ["H", "2i", 0.3652, 0.123, 0.1742], ["H", "2i", 0.3874, 0.8032, 0.0406], ["H", "2i", 0.4328, 0.8061, 0.4197], ["H", "2i", 0.439, 0.4096, 0.3935], ["H", "2i", 0.4382, 0.5117, 0.1264], ["B", "2i", 0.0627, 0.6044, 0.7522], ["B", "2i", 0.107, 0.7755, 0.8831], ["B", "2i", 0.2058, 0.5602, 0.8782], ["B", "2i", 0.2116, 0.6436, 0.6322], ["B", "2i", 0.2701, 0.4789, 0.7222], ["B", "2i", 0.2838, 0.9214, 0.844], ["B", "2i", 0.3418, 0.7581, 0.9348], ["B", "2i", 0.443, 0.5742, 0.8357], ["B", "2i", 0.4465, 0.6259, 0.6834], ["B", "2i", 0.4906, 0.7969, 0.8139], ["N", "2i", 0.274, 0.0343, 0.4564]], "relaxed_in": "r²SCAN+rVV10", "starting_structure": "a measured one from the Crystallography Open Database"}, "ground_state": {"method": "r²SCAN+rVV10", "program": "dft", "energy_above_hull_meV_per_atom": 202, "magnetic_order": "none"}, "notes_on_the_results": {"notes": ["Every transition is moved up by 1.13 eV, which makes the least direct gap 5.32 eV, as in HSE06. The band gap in HSE06 is 5.29 eV, and without phonons nothing is absorbed between the two.", "The transition across r²SCAN+rVV10's least direct gap, at the zone-boundary point k = (0.5, 0, 0), is forbidden or nearly so: its Kane energy 2|p|²/m is under 0.01 eV. The first transition at that point whose mean Kane energy is 1 eV or more lies 0.44 eV higher.", "Some polarisation reaches 1 per μm at 5.32 eV, and each has done so by 5.80 eV. But they don't all reach it at once until 6.66 eV.", "Up to 12 eV, the mean ε₂, smoothed by 0.1 eV, has 5 peaks, of which the lowest in energy and the most prominent are 3.6 at 6.0 eV, 2.8 at 6.8 eV, 5.2 at 9.1 eV and 4.6 at 11.0 eV.", "The remaining notes are on the crystal's structure and ground state.", "Its volume ends 5% smaller than in the measured structure from which it began. The calculation leaves out thermal and zero-point expansion."]}, "run_times": {"this_property": ["HSE06 single point with band energies (66 atoms, 12 k-points, bands at 7 k-points): 31 s on 16 vCPUs (Intel Xeon).", "r²SCAN+rVV10 single point with independent-particle optics (66 atoms, 32 k-points, 8-point k-mesh for the optics, 227 bands, k·p interpolation between the k-points): 50 s on 16 vCPUs (AMD EPYC).", "r²SCAN+rVV10 single point with independent-particle optics (66 atoms, 32 k-points, 1 k-point for the optics, 96 empty bands): 38 s on 16 vCPUs (AMD EPYC).", "Together these used 32 vCPU-minutes."]}}